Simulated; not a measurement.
{"formula": "MgZn7O8", "space_group": "Cm", "property": "point defect", "of": {"defect": "F on O's site", "site": ["O", "2a", 0.775, 0, 0.6682]}, "method": {"name": "r²SCAN supercell at one k-point, searched from several starting structures in PBEsol, corrected for its size, and set against HSE06's band edges", "program": "VASP 6.6.1, with our DFT code for the band edges and the permittivity, and pydefect 0.10.1 for the correction", "known_error": "Twenty donors' levels were 0.15 eV from measured ones on average, but the seven deeper than 0.1 eV were 0.4 off and the worst 1.4; formation energies were 0.5 eV off for Schottky and Frenkel pairs, nearly all in halides, and a like calculation of neutral oxygen vacancies was 0.8 eV off."}, "notes": ["Charges from +1 to −1 were calculated, in a supercell of 64 atoms whose images lie 10.0 Å apart. There, at one mean-value k-point, away from Γ, VASP relaxed ten defect structures with PBEsol, and then, with r²SCAN, the best at each charge that the defect held. A relaxation stops, often at its first step in the second functional, once it is predicted to gain under 4 meV more in the first or 8 meV in the second, and that gain is counted. One that runs out of steps may have up to 50 meV left. The size correction (after Kumagai and Oba) uses a static permittivity of 8.2 to 9.1 by axis. Of three sites it is on the one that is lowest at a charge of +1, by 0.00 and 0.03 eV in PBEsol. Its other charges were started only there, and on another site its levels may differ. Of the six sites that O has, only three were calculated.", "A DX centre isn't ruled out, since the search has missed that deep state of charge −1 in other such donors. Only the nearest neighbours are listed, so longer bonds may be left out. HSE06 often makes so wide a gap too narrow, by a few tenths of an eV or, in the widest, by over 2 eV, so levels may lie further from one edge or both than is given, and one just inside the true gap may be missed. The edges' error also passes into the formation energies of charged states, and of those with a shallow or localised carrier.", "The remaining notes are on the crystal's structure and ground state.", "The gap of an oxide of Zn, Cd, In or tetravalent Sn in r²SCAN is often half the real one."], "values": {"host_band_gap_eV": 2.82, "stable_charges": [1, 0], "transition_levels": [{"charges": "+1/0", "above_valence_band_eV": 2.77, "below_conduction_band_eV": 0.04, "kind": "shallow donor"}], "formation_energy_with_fermi_level_at_valence_band_top_eV": {"+1": -1.67, "0": 1.1}, "formation_energy_with_fermi_level_in_mid_gap_eV": -0.27, "growth_for_these_energies": {"favours_the_defect": "most", "chemical_potentials_from_elements_at_0_K_eV": {"F": -4.42, "O": -3.27}, "in_equilibrium_with": ["the phases into which the crystal would decompose, in its place", "elemental Zn", "solid ZnO from the Materials Project", "solid MgF₂ from the Materials Project"]}}, "structure": {"cell": {"a": 10.398, "b": 6.478, "c": 7.649, "beta": 132.82}, "sites": [["Mg", "2a", 0, 0, 0], ["Zn", "2a", 0.0854, 0, 0.6678], ["Zn", "2a", 0.5023, 0, 0.0019], ["Zn", "2a", 0.5832, 0, 0.6656], ["Zn", "4b", 0.2499, 0.2514, 0.4994], ["Zn", "4b", 0.3349, 0.2482, 0.167], ["O", "2a", 0.1894, 0, 0.9999], ["O", "2a", 0.2754, 0, 0.6672], ["O", "2a", 0.6926, 0, 0.0006], ["O", "2a", 0.775, 0, 0.6682], ["O", "4b", 0.0245, 0.2493, 0.166], ["O", "4b", 0.441, 0.2505, 0.5001]], "relaxed_in": "r²SCAN", "starting_structure": "an ordered model of a disordered alloy, made by putting other elements into a structure from the Materials Project or the Crystallography Open Database and relaxing it with the learned potential PET-OMat"}, "ground_state": {"method": "r²SCAN", "program": "our DFT code", "energy_above_hull_meV_per_atom": 12, "magnetic_order": "none"}, "notes_on_the_results": {"notes": ["Aligned by the mean electrostatic potential, HSE06's valence-band top lies 0.92 eV below r²SCAN's, and its conduction-band bottom 0.36 eV above r²SCAN's, whose gap is 1.54 eV with the supercell's settings. Unless it is said below, a deep level stays put while those edges move, so its depth changes by that edge's shift.", "The level (+1/0) is shallow: no deeper state of its electron was found by a search that began in PBEsol, and a hydrogen-like model with a calculated band mass of 0.23 free-electron masses binds it by roughly 0.044 eV.", "At a charge of +1, it has 1 Mg at 1.98 Å and 3 Zn at 2.20 to 2.23 Å, where O had 1 Mg at 1.96 Å and 3 Zn at 1.97 Å.", "These energies put the crystal 12 meV per atom above its competing phases of other formulas, which is within the functional's error, so it is taken as level with them, which narrows the chemical potentials' range or fixes them.", "F₂ and O₂ are taken as no richer than at 1000 K and 1 bar, and all else is at 0 K. With the Fermi level less than 1.67 eV above the valence-band top its energy is below zero, so it would form until it had pushed the Fermi level back."]}, "run_times": {"this_property": ["Our DFT code, r²SCAN single point (16 atoms, 45 k-points): 9 s on 4 vCPUs (AMD EPYC 9R45).", "Our DFT code, HSE06 single point (16 atoms, 45 k-points): 49 s on 16 vCPUs (Intel Xeon 6975P-C).", "Our DFT code, r²SCAN single point with band energies (16 atoms, 100 k-points, bands at 4 k-points): 26 s on 4 vCPUs (Intel Xeon 6975P-C).", "Our DFT code, r²SCAN DFPT Γ-point phonons, permittivity and Born charges with their ground state (16 atoms, 96 k-points, 336-point k-mesh for the density and further k-points of its own for the field's response): 19 min on 4 vCPUs (Intel Xeon Platinum 8488C).", "pydefect, finite-size charge corrections, 9 runs: 2 s each on 4 vCPUs (AMD EPYC), summing to 18 s.", "Its runs, timed or not, include those on the perfect crystal, and any on an element, but not those behind its hull of competing phases."]}}